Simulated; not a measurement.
{"formula": "MnFe2P", "space_group": "I-4", "property": "relaxed structure and formation energy", "method": {"name": "r²SCAN", "program": "dft", "known_error": "On magnetic metals in our tests, it missed measured formation enthalpies by 0.08 eV per atom and volumes by 2% on average. Its competing phases and elements may have used any of our builds. Put on one zero, their energies agreed within 0.13 meV per atom in nine of ten, but about one magnetic run in fifty ended in another state."}, "notes": ["A learned potential took the relaxation's first steps, and DFT finished it. No distortion of lower symmetry was looked for, except any that an order of spins or orbitals brings, so the crystal may be unstable against one.", "The hull is built from a list of measured and predicted phases of these elements, in the same method. Most of those were relaxed by a learned potential and then loosely by DFT, which in a few left the potential's cell as it was.", "In our tests the cohesive energies of 22 transition metals missed by 0.4 eV per atom on average, and a compound carries its elements' errors in proportion.", "The states at the Fermi level are averaged over about 0.1 eV.", "A label such as Fe1 counts that element's sites, in the structure's order.", "r²SCAN puts the magnetic metals Cr, Fe and Co too low in energy beside many of their compounds, so one that has been made can seem unstable, most of all where that element is among its competing phases. In our tests, the formation energies of CoSb, Co₂P, Zr₂Co, HfCo₂, FeGe, FeSi and Cr₃Si lay about 0.1 to 0.2 eV per atom above measured ones, but those of Pt's alloys with Cr or Fe (CrPt₃, FePt, FePt₃ and Fe₃Pt) lay about as far below.", "r²SCAN can give a metal moments that are too large, or that the real one lacks, and can choose the wrong order."], "structure": {"cell": {"a": 9.123, "c": 4.529}, "sites": [["Mn", "8g", 0.183, 0.2145, 0.2411], ["Fe", "8g", 0.0176, 0.6403, 0.9897], ["Fe", "8g", 0.0833, 0.099, 0.7598], ["P", "8g", 0.0308, 0.708, 0.4878]], "relaxed_in": "r²SCAN", "before_relaxation": {"source": "a calculated one from the Alexandria database", "space_group": "I-4", "cell": {"a": 9.074, "c": 4.401}, "sites": [["Mn", "8g", 0.189, 0.2126, 0.2425], ["Fe", "8g", 0.0119, 0.6393, 0.9945], ["Fe", "8g", 0.0854, 0.0974, 0.761], ["P", "8g", 0.0213, 0.7109, 0.495]]}}, "values": {"formation_energy_eV_per_atom": -0.293, "energy_above_hull_meV_per_atom": 109, "cohesive_energy_eV_per_atom": 4.28, "band_gap_eV": 0.0, "states_at_fermi_level_per_eV_per_atom": 0.46, "unenhanced_sommerfeld_coefficient_mJ_per_K2_per_mol_of_atoms": 1.07, "density_g_per_cm3": 6.96, "volume_Å3_per_atom": 11.78, "magnetic_order": "ferromagnetic", "kind_of_order_is_decided_in_this_method": true, "net_moment_μB_per_formula_unit": 7.67, "dimensions_of_bonding": 3, "is_polar": false, "nearest_neighbours_Å": {"Fe–P": 2.29, "Mn–P": 2.3}, "neighbours": {"Mn": "3 P (1 at 2.30, 1 at 2.36 and 1 at 2.55 Å), 8 Fe at 2.53 to 2.84 Å and 2 Mn at 2.65 Å", "Fe1": "4 P (1 at 2.29, 2 at 2.34 and 1 at 2.36 Å), 3 Mn (1 at 2.53, 1 at 2.63 and 1 at 2.76 Å) and 5 Fe at 2.58 to 2.86 Å", "Fe2": "2 P at 2.30 and 2.39 Å, 7 Fe (1 at 2.36 and 6 at 2.74 to 2.88 Å) and 5 Mn at 2.59 to 2.84 Å", "P": "6 Fe at 2.29 to 2.39 Å and 3 Mn (1 at 2.30, 1 at 2.36 and 1 at 2.55 Å)"}, "lowest_mixture_of_other_formulas": [{"formula": "MnFeP", "space_group": "P-62m", "share_of_atoms": 0.75, "formation_energy_eV_per_atom": -0.536, "structure_is_by_analogy": true}, {"formula": "Fe", "share_of_atoms": 0.25}], "energy_above_that_mixture_meV_per_atom": 109}, "notes_on_the_results": {"notes": ["Through its 3 P, Mn shares edges with 3 Fe, and corners with 6 Mn (Mn–P–Mn 66 to 137°) and 12 Fe. Through its 4 P, Fe1 shares edges with 2 Mn and 5 Fe, and corners with 8 Mn and 10 Fe (Fe–P–Fe 71 to 149°). Through its 2 P, Fe2 shares an edge with 1 Mn, and corners with 4 Mn and 10 Fe (Fe–P–Fe 71 to 146°).", "The formation energy is relative to antiferromagnetic δ-Mn (lower in r²SCAN than its usual form), ferromagnetic bcc Fe and black P (measured enthalpies usually start from red P or else from white P, which lies higher).", "Learned potentials relaxed some other structures of this formula and put them higher, and DFT didn't calculate them. The nearest is in space group Fm-3m, and is estimated to lie about 170 meV per atom higher.", "The relaxed crystal is itself among the listed phases, one built by analogy with a form of Fe₂NiP."]}, "run_times": {"relaxation_and_ground_state": ["The learned potential PET-OMat, first guess at the structure, which DFT may not use (16 atoms): 11 s on 4 vCPUs (AMD EPYC).", "r²SCAN single point, 6 runs (16 atoms): from 21 s (160 k-points, light settings) to 62 s (160 k-points, spin-polarised, light settings) on 4 vCPUs (Intel Xeon), summing to 4.3 min.", "r²SCAN single point, 22 runs (spin-polarised): from 15 s (16 atoms, 160 k-points, light settings) to 86 s (32 atoms, 324 k-points) on 16 vCPUs, summing to 10 min.", "r²SCAN relaxation, 3 runs (spin-polarised): from 42 s (16 atoms, 192 k-points, 6 steps) to 83 s (32 atoms, 108 k-points, 7 steps) on 16 vCPUs (Intel Xeon), summing to 3.4 min.", "r²SCAN single point with band energies (16 atoms, 648 k-points, bands at 193 k-points, spin-polarised): 62 s on 16 vCPUs (Intel Xeon).", "Together these used 4.2 vCPU-hours."]}}